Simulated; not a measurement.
{"formula": "C7H7BBr2O4", "space_group": "P-1", "property": "effective masses", "method": {"name": "r²SCAN+rVV10 without spin–orbit coupling or phonons, as the bare bands' conductivity masses, averaged over each edge's carriers at 300 K", "program": "The DFT code and BoltzTraP2 26.3.1"}, "notes": ["A carrier's mass is the harmonic mean over directions.", "The distance to the next band is the least at one k-point, among the states within 0.1 eV of the edge.", "Coordinates of k are in the reciprocal axes of the conventional cell.", "The remaining notes are on the crystal's structure and ground state.", "In a crystal of molecules, the gap in r²SCAN+rVV10 was typically 35 to 45% narrower than by G₀W₀ in our tests."], "caution": "Some of these results are doubtful; see the notes after them.", "structure": {"cell": {"a": 6.861, "b": 8.291, "c": 9.45, "alpha": 88.23, "beta": 79.36, "gamma": 71}, "sites": [["C", "2i", 0.1716, 0.2711, 0.0658], ["C", "2i", 0.1728, 0.1981, 0.2], ["C", "2i", 0.2164, 0.1675, 0.9427], ["C", "2i", 0.2213, 0.0193, 0.2085], ["C", "2i", 0.2367, 0.946, 0.3496], ["C", "2i", 0.2595, 0.9922, 0.9485], ["C", "2i", 0.2617, 0.9202, 0.0826], ["H", "2i", 0.1372, 0.4077, 0.0559], ["H", "2i", 0.1861, 0.685, 0.613], ["H", "2i", 0.1917, 0.4791, 0.4485], ["H", "2i", 0.2577, 0.809, 0.3592], ["H", "2i", 0.2908, 0.9141, 0.8517], ["H", "2i", 0.3127, 0.8841, 0.5905], ["H", "2i", 0.4826, 0.7238, 0.6409], ["B", "2i", 0.1111, 0.3178, 0.3405], ["O", "2i", 0.0887, 0.6309, 0.5822], ["O", "2i", 0.2284, 0.0327, 0.4549], ["O", "2i", 0.2514, 0.3908, 0.3702], ["O", "2i", 0.3317, 0.7851, 0.6521], ["Br", "2i", 0.2216, 0.2668, 0.7596], ["Br", "2i", 0.3322, 0.6794, 0.0864]], "relaxed_in": "r²SCAN+rVV10", "starting_structure": "a measured one from the Crystallography Open Database"}, "values": {"electron_mass_mₑ": 3.0, "electron_masses_by_direction_mₑ": {"at 8° from [10−1]": 1.1, "at 21° from a": 11, "at 5° from the normal to the ac plane": 25}, "electron_density_of_states_mass_mₑ": 6.2, "effective_density_of_conduction_states_at_300_K_per_cm3": 3.9e+20, "conduction_bottom_at": "Γ", "distance_to_the_next_conduction_band_eV": 0.25, "hole_mass_mₑ": 3.3, "hole_masses_by_direction_mₑ": {"at 9° from a": 1.5, "at 10° from the normal to the ac plane": 4.7, "at 5° from the normal to the ab plane": 37}, "hole_density_of_states_mass_mₑ": 3.7, "effective_density_of_valence_states_at_300_K_per_cm3": 1.8e+20, "valence_top_at": "zone-boundary point k = (0, 0, 0.5)", "distance_to_the_next_valence_band_eV": 0.3}, "ground_state": {"method": "r²SCAN+rVV10", "program": "dft", "energy_above_hull_meV_per_atom": 251, "magnetic_order": "none"}, "notes_on_the_results": {"notes": ["With spin–orbit coupling the conduction bottom is at a point near k = (0.21, 0.08, 0.13), so the electrons' masses may differ from these.", "The remaining notes are on the crystal's structure and ground state.", "Its volume ends 6% smaller than in the measured structure from which it began. The calculation leaves out thermal and zero-point expansion."], "on_the_method": {"known_error": "We have no test on crystals of molecules or on bands as narrow as its holes', whose masses depend strongly on the functional, and whose real carriers often hop as small polarons."}}, "run_times": {"this_property": ["r²SCAN+rVV10 single point with band energies, 6 runs (42 atoms, 24 k-points): from 11 s (bands at 1 k-point) to 40 s (bands at 62 k-points) on 16 vCPUs, summing to 3.0 min.", "BoltzTraP2, band interpolation and Boltzmann transport (42 atoms, 5 bands, 590 irreducible k-points): 6 s on 4 vCPUs (AMD EPYC).", "Together these used 49 vCPU-minutes."]}}